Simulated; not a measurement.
{"formula": "Ni12Sn3Sb", "space_group": "P4/mmm", "property": "Mössbauer parameters", "of": {"nucleus": "119Sn"}, "method": {"name": "r²SCAN", "program": "dft", "known_error": "In our tests its isomer shifts missed 27 measured ones by 0.12 mm/s on average, and its splittings were typically a quarter off, and too large for tin(II)."}, "notes": ["The parameters are for atoms at rest. Velocities are for the γ ray of 23.87 keV. The splitting has the sign of eQVzz, for the excited level's tabulated quadrupole moment Q of −132 mb (Stone, IAEA, INDC(NDS)-0833, 2021). A site's number counts its element's sites in the structure's order.", "The isomer shift is against CaSnO₃ or SnO₂, from the density at the nucleus by a straight line that is fitted to the measured shifts of 27 sites. How well it ranks similar crystals hasn't been tested.", "Spin–orbit coupling is left out, which can move the gradients at and beside Sn and Sb. In our tests it moved some heavy elements' by next to nothing, and Bi's in Bi₂Se₃ by over half."], "structure": {"cell": {"a": 3.689, "c": 14.746}, "sites": [["Ni", "1a", 0, 0, 0], ["Ni", "1b", 0, 0, 0.5], ["Ni", "2g", 0, 0, 0.2514], ["Ni", "4i", 0, 0.5, 0.1251], ["Ni", "4i", 0, 0.5, 0.3761], ["Sn", "1c", 0.5, 0.5, 0], ["Sn", "2h", 0.5, 0.5, 0.2491], ["Sb", "1d", 0.5, 0.5, 0.5]], "relaxed_in": "r²SCAN", "starting_structure": "a calculated one from the Alexandria database"}, "values": {"sites": {"Sn1": {"isomer_shift_mm_per_s": 1.4, "quadrupole_splitting_mm_per_s": 0.0, "Vzz_1e21_V_per_m2": -0.032, "asymmetry": 0, "Vzz_axis": "along c"}, "Sn2": {"isomer_shift_mm_per_s": 1.4, "quadrupole_splitting_mm_per_s": 0.0, "Vzz_1e21_V_per_m2": -0.036, "asymmetry": 0, "Vzz_axis": "along c"}}, "mean_isomer_shift_mm_per_s": 1.4}, "ground_state": {"method": "r²SCAN", "program": "dft", "energy_above_hull_meV_per_atom": 5, "magnetic_order": "none"}, "notes_on_the_results": {"notes": ["By Löwdin's projections, Sn1's valence shell holds 1.47 s and 3.03 p electrons, of which the p orbital along the axis of Vzz holds 1.01 electrons, and the two across it 1.01 each on average; Sn2's valence shell holds 1.47 s and 3.03 p electrons, of which the p orbital along the axis of Vzz holds 1.02 electrons, and the two across it 1.01 each on average. These counts move charge from anions to cations, so they compare only between sites with like neighbours, and to about 0.03 electron. In our tests an imbalance of under 0.2 electron followed the gradient poorly. In a few test crystals an s electron was worth about +3.6 mm/s of shift, and a p electron −0.4."]}, "run_times": {"this_property": ["r²SCAN single point with electric field gradients (16 atoms, 864 k-points): 23 s on 16 vCPUs (AMD EPYC).", "r²SCAN single point with electric field gradients (16 atoms, 484 k-points): 42 s on 4 vCPUs (AMD EPYC).", "r²SCAN single point (16 atoms, 1,014 k-points): 36 s on 16 vCPUs (AMD EPYC).", "Together these used 19 vCPU-minutes."]}}